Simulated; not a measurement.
{"formula": "MnCo2", "space_group": "Fd-3m", "property": "orbital make-up of the electronic states", "method": {"name": "r²SCAN, with Löwdin's projections of the states", "program": "our DFT code", "known_error": "In our tests on 61 crystals, our DFT code and VASP agreed within 0.05 eV on a centre and 1 point on a share nine times in ten, but another choice of orbitals often changes a share by 10 to 60% of itself, and typically moves a centre by 0.1 eV, or by 0.3 for an early metal's d and 0.7 for a metal's p."}, "notes": ["Our DFT code projects the states on free atoms' orbitals, made orthogonal by Löwdin's method, and our own script averages over energy, so counts and shares are approximate.", "A shell's centre is the mean energy of the middle 80% of its filled states, over all its element's atoms, and its marks are the means around their 10% and 90% points. Its count includes its share of the bonds, so a formally empty shell has one too.", "Energies are from the Fermi level, and states are counted down to −12 eV. A shell may have gaps between its marks, so its centre is a mean and needn't be a level. Weight in a distant band can pull a mark far out, and the centre too.", "Densities of states are of both spins, and are converged to about 5%, except beside narrow peaks and in dips. Those at the Fermi level are averaged over about 0.1 eV, so beside a steep edge they take in its tail.", "The rest of the states lies in shells that aren't named, such as most elements' outer s, or in no orbital, as between the atoms. Most metals' empty p shells aren't projected on, so their neighbours' counts and shares take in part of that weight.", "The remaining notes are on the crystal's structure and ground state.", "r²SCAN puts the magnetic metals Cr, Fe and Co too low in energy beside many of their compounds, so one that has been made can seem unstable, most of all where that element is among its competing phases.", "r²SCAN can give a metal moments that are too large, or that the real one lacks, and can choose the wrong order.", "r²SCAN's large moments on Mn made several metals' volumes over 5% too large in our tests."], "caution": "The crystal's structure or ground state is in some doubt; see the notes after the results.", "structure": {"origin_choice": 2, "cell": {"a": 6.652}, "sites": [["Mn", "8a", 0.125, 0.125, 0.125], ["Co", "16d", 0.5, 0.5, 0.5]], "relaxed_in": "r²SCAN", "starting_structure": "a calculated one from the Open Quantum Materials Database"}, "values": {"filled_shells": {"Mn 3d": {"electrons_per_atom": 5.7, "centre_eV": -2.58, "lower_mark_eV": -4.5, "upper_mark_eV": -1.3}, "Co 3d": {"electrons_per_atom": 7.8, "centre_eV": -2.97, "lower_mark_eV": -5.0, "upper_mark_eV": -1.3}}, "states_at_the_fermi_level_per_eV_per_atom": 0.82, "mean_states_per_eV_per_atom_in_ranges_from_the_fermi_level": {"−1.5 to 0 eV": 0.71, "−0.3 to 0 eV": 0.58, "0 to 0.3 eV": 1.03, "0 to 1.5 eV": 0.88}, "shares_at_the_fermi_level_percent": {"Co 3d": 75, "Mn 3d": 12, "the rest": 13}, "states_at_the_fermi_level_per_eV_per_atom_of_its_element": {"Mn 3d": 0.29, "Co 3d": 0.92}}, "ground_state": {"method": "r²SCAN", "program": "our DFT code", "energy_above_hull_meV_per_atom": 66, "magnetic_order": "ferromagnetic"}, "notes_on_the_results": {"notes": ["Within 1.5 eV of the Fermi level the density of states, per eV and atom and averaged over about 0.1 eV, is highest (1.62) at the lower end of that range. Within 1.5 eV of the Fermi level it is lowest (0.31) at +1.40 eV.", "The remaining notes are on the crystal's structure and ground state.", "The crystal lies 66 meV per atom above another structure of this formula, one from our own calculations in space group Cmmm."]}, "run_times": {"this_property": ["Our DFT code, r²SCAN single point with density of states (6 atoms, 9×9×9 k-mesh, 17×17×17 k-mesh for the density of states, spin-polarised): 49 s on 4 vCPUs (Intel Xeon)."]}}